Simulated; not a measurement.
{"formula": "Ba3SiO5", "space_group": "I4/mcm", "property": "point defect", "of": {"defect": "O vacancy", "site": ["O", "4c", 0, 0, 0]}, "method": {"name": "DD-RSH-CAM supercell at one k-point, with the atoms held where r²SCAN left them after a search in PBEsol, and corrected for its size", "program": "VASP 6.6.1, with our DFT code for the band gap and the permittivities, and pydefect 0.10.1 for the correction", "known_error": "Seven anion vacancies' levels were 0.2 eV from measured ones on average."}, "notes": ["In our tests on nine oxides of Zn, Cd or main-group metals, DD-RSH-CAM's gap was always wider than the measured one, by 0.7 eV on average. So this gap may be too wide, and levels may lie nearer one edge or both than is given.", "The remaining notes are on the crystal's structure and ground state.", "The gap in r²SCAN is typically 20 to 30% too narrow, by our tests."], "caution": "Some of these results are doubtful; see the notes after them.", "structure": {"cell": {"a": 7.299, "c": 11.273}, "sites": [["Ba", "4a", 0, 0, 0.25], ["Ba", "8h", 0.1824, 0.6824, 0], ["Si", "4b", 0, 0.5, 0.25], ["O", "4c", 0, 0, 0], ["O", "16l", 0.1272, 0.6272, 0.3373]], "relaxed_in": "r²SCAN", "starting_structure": "a measured one from the Crystallography Open Database"}, "values": {"host_band_gap_eV": 6.52, "stable_charges": [2, 1, 0], "further_charges_may_be_stable": true, "transition_levels": [{"charges": "+2/+1", "above_valence_band_eV": 3.51, "below_conduction_band_eV": 3.01}, {"charges": "+1/0", "above_valence_band_eV": 4.93, "below_conduction_band_eV": 1.59}]}, "ground_state": {"method": "r²SCAN", "program": "our DFT code", "energy_above_hull_meV_per_atom": 0, "magnetic_order": "none"}, "notes_on_the_results": {"notes": ["Charges from +2 to 0 were calculated, in a supercell of 72 atoms whose images lie 10.3 Å apart. There, at one mean-value k-point, away from Γ, VASP relaxed seven defect structures with PBEsol, and then, with r²SCAN, the best at each charge that the defect held. A relaxation stops, often at its first step in the second functional, once it is predicted to gain under 4 meV more in the first or 8 meV in the second, and that gain is counted. One that runs out of steps may have up to 50 meV left. The size correction (after Kumagai and Oba) uses a static permittivity of 20 to 28 by axis. Of two sites it is on the one that is lowest at a charge of +2, by 2.59 eV in PBEsol. Its other charges were started only there, and on another site its levels may differ.", "VASP then ran DD-RSH-CAM on three of the defect's structures and on the perfect cell, with the atoms held. Those are the states that were stable in r²SCAN or might become so, and the hybrid hasn't tested any other charge. The valence-band top is the perfect cell's highest level, moved by r²SCAN's step from its k-point to the true top, and the gap of 6.5 eV is DD-RSH-CAM's by our DFT code. DD-RSH-CAM's share of exact exchange falls from 100% at short range to 28% at long range, which is the inverse of the crystal's electronic permittivity, and is half way between at 0.3 Å.", "As the Fermi level rises through the gap, the defect's charge goes from +2 to +1, then 0. (+2/+1) lies 3.51 eV above the valence-band top and 3.01 eV below the conduction-band bottom. (+1/0) lies 4.93 eV above the valence-band top and 1.59 eV below the conduction-band bottom. No negative state was found to be stable in the gap.", "Counting from the valence-band top, the study from r²SCAN's energies, in HSE06's gap of 5.0 eV, has (+2/+1) at 2.52 eV; (+1/0) at 3.97 eV. That puts (+2/+1) 2.50 eV and (+1/0) 1.04 eV below HSE06's conduction-band bottom.", "At a charge of +2, its 6 nearest Ba (at first 2.67 to 2.82 Å away) move about 0.15 Å outwards. At a charge of +1, with one unpaired electron and 86% of the atoms' spin on six Ba, its 6 nearest Ba (at first 2.67 to 2.82 Å away) move about 0.1 Å outwards. At a charge of 0, its 6 nearest Ba (at first 2.67 to 2.82 Å away) move about 0.05 Å outwards.", "No run was made at a negative charge, since the search stops where PBEsol shows no level of the defect's own for more electrons, so such a state isn't ruled out."]}, "run_times": {"this_property": ["Our DFT code, r²SCAN DFPT permittivity and Born charges with their ground state (18 atoms, 32 k-points, 32-point k-mesh for the density and further k-points of its own for the field's response): 11 s on 16 vCPUs (AMD EPYC).", "Our DFT code, RPA@r²SCAN dielectric matrix at one q-point with its ground state (18 atoms, 4 k-points, 1,253 empty bands, 150 eV screening cutoff): 41 s on 16 vCPUs (AMD EPYC).", "Our DFT code, DD-RSH-CAM single point (18 atoms, 16 k-points): 22 s on 16 vCPUs (AMD EPYC).", "Our DFT code, DD-RSH-CAM's screened stand-in single point with band energies (18 atoms, 16 k-points, bands at 1 k-point): 37 s on 16 vCPUs (AMD EPYC).", "Our DFT code, r²SCAN single point (18 atoms, 32 k-points): 8 s on 4 vCPUs (AMD EPYC).", "Our DFT code, HSE06 single point with band energies (18 atoms, 16 k-points, bands at 1 k-point): 31 s on 16 vCPUs (AMD EPYC).", "Our DFT code, r²SCAN single point with band energies (18 atoms, 75 k-points, bands at 4 k-points): 6 s on 4 vCPUs (AMD EPYC).", "Our DFT code, r²SCAN DFPT Γ-point phonons, permittivity and Born charges with their ground state (18 atoms, 32 k-points, 32-point k-mesh for the density and further k-points of its own for the field's response): 26 s on 16 vCPUs (AMD EPYC).", "pydefect, finite-size charge corrections, 9 runs: 2 to 3 s each on 4 vCPUs, summing to 20 s.", "Its runs, timed or not, include those on the perfect crystal, and the semilocal search for the defect's structures."]}}